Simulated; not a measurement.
{"material": "amorphous C₃₈H₃₁Si₃₁ at 2.325 g/cm³", "nominal_atomic_percent": {"C": 38.0, "H": 31.0, "Si": 31.0}, "how_its_cells_were_made": "Learned potentials (NEPs) cooled 6 melts of about 129 atoms (starting temperature 3400 to 3900 K) at 7.8 to 34 K/ps, at the stated density. Of several coolings of each, the amorphous one of lowest energy was annealed by the learned potential PET-MAD. The amorphous ones were 6 from the NEP fitted to PBEsol. VASP, in r²SCAN+rVV10 without spin, then relaxed each glass's atoms at 0 K. Springs hindered gas molecules from forming while it was hot. The density is an input. So fast a quench leaves far more dangling bonds than a real film has, and the composition may really crystallise or unmix.", "cell": "Number 3 of 6. One cell's values scatter about the glass's.", "atoms_in_the_cell": {"C": 49, "H": 40, "Si": 40}, "structure": {"method": "A learned potential's quench, last relaxed in r²SCAN+rVV10 by our DFT code.", "cubic_cell_side_angstrom": 10.776, "positions_angstrom": {"C": [[6.16, 8.63, 0.31], [1.87, 3.54, 0.1], [8.27, 4.6, 8.66], [7.26, 2.01, 4.2], [7.25, 10.3, 8.85], [1.73, 9.76, 3.21], [1.76, 1.82, 2.94], [0.01, 5.72, 9.16], [2.04, 8.26, 3.6], [7.83, 10.09, 5.8], [2.15, 1.25, 6.12], [4.18, 3.1, 4.8], [5.28, 1.17, 6.39], [9.48, 3.89, 2.92], [2.45, 8.26, 10.25], [4.67, 8.85, 5.4], [5.8, 5.64, 10.19], [10.04, 10.59, 7.98], [1.88, 0.54, 9.82], [4.74, 2.05, 10.05], [2.14, 7.01, 0.52], [5.87, 2.6, 9.06], [1.45, 8.46, 9.05], [10.07, 1.43, 0.56], [10.04, 7.12, 4.85], [4.42, 2.52, 1.92], [6.99, 0.72, 1.0], [1.08, 9.71, 1.73], [10.08, 1.66, 5.22], [1.97, 10.57, 6.69], [9.18, 9.35, 0.32], [0.22, 2.63, 8.25], [8.45, 7.5, 7.44], [4.7, 7.31, 2.6], [6.3, 4.61, 3.12], [8.85, 4.57, 5.7], [2.67, 4.89, 2.71], [1.51, 3.82, 5.46], [6.19, 9.85, 3.31], [3.76, 6.09, 5.3], [4.65, 5.0, 0.3], [8.05, 2.02, 7.16], [9.08, 10.46, 2.99], [6.1, 4.19, 6.34], [7.37, 3.59, 0.72], [6.82, 6.99, 4.93], [7.71, 6.51, 1.87], [3.31, 3.07, 8.16], [3.97, 10.44, 1.44]], "H": [[0.89, 1.49, 2.36], [8.34, 1.86, 9.66], [4.48, 2.34, 3.0], [9.71, 9.23, 10.15], [1.35, 7.97, 4.39], [9.89, 4.55, 6.04], [10.77, 7.27, 5.65], [3.98, 0.1, 8.31], [9.94, 8.06, 4.33], [10.65, 7.19, 2.18], [10.48, 9.75, 5.3], [8.78, 9.4, 2.95], [5.48, 6.69, 7.34], [6.23, 9.96, 8.62], [1.4, 9.94, 6.0], [1.73, 7.81, 8.21], [10.44, 6.39, 4.15], [10.78, 5.34, 1.05], [0.67, 6.04, 8.35], [2.94, 10.08, 6.76], [4.44, 8.5, 6.42], [1.62, 5.24, 2.74], [3.44, 8.1, 9.81], [10.2, 4.65, 3.23], [9.71, 0.14, 8.99], [9.18, 8.36, 0.79], [0.47, 8.11, 9.37], [0.97, 10.12, 3.9], [9.96, 3.25, 2.17], [3.16, 6.34, 6.19], [4.24, 9.84, 5.3], [7.37, 7.39, 7.68], [8.53, 7.19, 2.07], [5.41, 8.7, 10.29], [0.71, 4.56, 5.44], [5.33, 10.43, 3.71], [5.4, 6.14, 9.3], [5.14, 0.34, 7.08], [8.21, 6.95, 10.07], [9.93, 3.69, 10.47]], "Si": [[1.18, 7.85, 1.95], [5.94, 3.43, 4.52], [6.86, 6.93, 0.29], [1.12, 10.25, 8.37], [8.91, 3.01, 4.47], [9.87, 1.55, 7.15], [1.1, 2.08, 4.75], [9.01, 6.31, 8.77], [2.41, 10.01, 0.4], [3.73, 7.64, 4.2], [1.05, 5.42, 0.01], [3.82, 1.41, 5.21], [7.36, 0.47, 2.85], [7.44, 9.95, 10.73], [8.48, 9.54, 7.51], [6.5, 8.92, 4.94], [5.2, 9.03, 1.91], [10.16, 10.55, 1.41], [10.04, 4.01, 9.02], [3.59, 6.12, 1.51], [3.02, 0.34, 3.09], [7.96, 4.65, 2.14], [6.32, 6.45, 3.19], [5.52, 5.97, 6.03], [1.8, 2.88, 7.12], [9.45, 10.67, 4.79], [7.06, 1.07, 5.85], [7.21, 1.41, 8.66], [8.49, 6.49, 5.64], [5.07, 1.16, 0.87], [2.58, 3.18, 1.91], [8.31, 1.97, 0.52], [4.98, 2.91, 7.24], [0.71, 2.01, 10.22], [6.87, 4.12, 9.79], [3.59, 3.61, 10.04], [3.42, 1.27, 9.02], [5.6, 3.86, 1.54], [3.06, 4.48, 4.57], [7.79, 3.89, 7.01]]}}, "density": {"method": "It's an input.", "g_per_cm3": 2.33}, "pressure": {"method": "The static pressure at that density, in r²SCAN+rVV10 by our DFT code.", "known_error": "It was within 1.5 GPa of VASP's in 19 films. It depends on the quench, and isn't a prediction of a deposited film's stress.", "gpa": -4.3}, "thermal_conductivity": {"method": "Calculated by the harmonic theory of Allen and Feldman, in r²SCAN+rVV10 without spin, by our plane-wave PAW DFT code. That relaxed the cell's atoms again at its volume, to 0.003 eV/Å, and found its force constants by perturbation theory, at 500 eV and the k-point (¼, ¼, ¼). They were interpolated to 4×4×4 wavevectors, with the long-ranged forces of the Born charges. A mode's diffusivity sums its couplings to the others by the heat flux, and we gave that sum's delta function a Gaussian's standard deviation of 1.8 meV, which is four spacings of the lower half of the modes. The modes have Bose–Einstein statistics, and the structure is frozen at every temperature. Anharmonicity, the long free paths of sound waves, any electrons' heat and a film's interfaces are left out.", "known_error": "It failed its check, and can read far too low. For 17 films of silicon nitride, silicon and carbon at room temperature, it gave a median 0.7 of the measured value, and 0.4 to 1.0 for eight in ten. It told them apart no better than one constant does. Hydrogenated silicon came out at a third of the measured value, and a bulk diamond-like carbon at under a tenth. Three carbon films read 0.8 to 1.5 at room temperature, and 0.4 to 0.9 at 100 K.", "cautions": ["Some of these results are doubtful; see the notes after them."], "at_300_k_w_per_m_k": 1.05, "along_x_y_and_z_at_300_k_w_per_m_k": [1.02, 1.11, 1.03], "by_temperature_w_per_m_k": {"100 K": 0.429, "150 K": 0.667, "200 K": 0.839, "250 K": 0.963, "300 K": 1.05, "400 K": 1.17, "500 K": 1.24, "600 K": 1.28}, "notes_on_the_results": {"cautions": ["In this cell, halving or doubling the Gaussian changes the value at 100 K by 22%."]}}, "dielectric_response": {"method": "Perturbation theory in r²SCAN+rVV10 by our DFT code, on a shifted 2×2×2 mesh, with the ions' part from the harmonic modes at Γ. One soft mode can dominate that part in a cell.", "known_error": "These weren't checked against measurements, and defect levels in a quenched cell's gap can inflate them. In 16 cells the electronic constant was a median 7% above that of a method in VASP, and the static one 11%.", "electronic_dielectric_constant": 5.61, "static_dielectric_constant": 8.64, "mean_born_charges_e": {"C": -1.95, "H": -0.11, "Si": 2.5}}, "run_times": ["r²SCAN+rVV10 relaxation, perturbation theory with a field and Allen–Feldman sums in our DFT code (129 atoms): 693 s on 16 vCPUs (AMD EPYC)."]}